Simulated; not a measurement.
{"material": "amorphous SiO₂/largely crystalline HfO₂ with an oxide layer of 50% Al and 50% Ca, at 3.6×10¹⁴ cations/cm²", "family": "thinner and thicker dipole layers between amorphous silica and largely crystalline hafnia", "design": {"dopant": "Al", "codopant": "Ca", "share": 50, "cations": 4}, "added_cations_1e14_per_cm2": {"Al": 1.81, "Ca": 1.81}, "method": "Learned potentials made this structure. NEP89 quenched the two films, and PET-MAD relaxed them, and then, with every mass set to 25 u, melted the middle of the stack at 5000 K, held it at 3200 K for 4.5 ps, cooled it to 1400 K in 9 ps and then to 100 K, and relaxed it. r²SCAN at 500 eV (PAW, Γ point, dipole correction) then relaxed it for up to 12 steps, towards 0.12 eV/Å. Atoms tagged 0 stayed where the potentials put them, and those tagged 2 moved as one body. The undoped stacks' and crystalline oxides' values were calculated beforehand in the DFT code, with the same PAW files. A threshold shift is the vacuum step of a blank, which is the same stack with a layer of HfO₂, less this stack's. The blank's layer has as many cations as this one. What HSE06 adds to the blank is taken from a blank with eight. No cell was tested for whether bonds still join the silica to the hafnia.", "check_against_measurements": "At this dose the method failed its check. With La, Al and Y, mean shifts from the blank were 0.165 V off, where predicting no shift gives 0.166, though the three came out in the measured order. From the stack with no layer, which wasn't the check's zero, they were 0.05 V off. The measured values were interpolated or scaled from other doses, and the other elements and quantities are unchecked at this one. Measured with Al alone, in other stacks: +40 mV for each 10¹⁴/cm² (Suarez-Segovia et al., IEEE Electron Device Letters), and +0.12 V for 0.56 nm of its oxide (Zheng et al., IEEE Transactions on Electron Devices, 2022). No measured shift was compared for Ca.", "limits": "There is no silicon channel, gate metal or fixed charge, and the layer was put at the interface by hand. The potentials have no explicit long-range electrostatics. PET-MAD's energies favour large dipoles more than r²SCAN's do, so it probably exaggerates differences between layers. The slab's free faces can set its gap. The melt's height is fixed by an assumed volume for each oxide, which the added thickness mostly repeats.", "note": "This is one small glass. Its step scatters from glass to glass by 0.6 to 1.2 V, depending on the layer, so only the mean of many is a prediction. A state's shares are as the DFT code divides it among the atoms, and another division would give other shares.", "zero_of_the_shifts": "The blank only adds HfO₂ to HfO₂, which should shift nothing, yet its vacuum step lies 0.21 ± 0.05 V from that of the stack with no layer, for an unknown cause. So the zero of these shifts is unsure by about that much, and those from the blank were mostly more negative than the measured ones.", "threshold_shift_of_all_cells_V": {"mean": -0.305, "standard_error": 0.076, "cells": 128, "mean_from_the_stack_with_no_layer": -0.091}, "r2SCAN": {"vacuum_step_hafnia_less_silica_eV": -0.758, "slab_gap_eV": 4.164, "highest_filled_state_shares": {"Si": 0.03, "O": 0.95, "Hf": 0.0, "Ca": 0.02, "Al": 0.0}, "lowest_empty_state_shares": {"Si": 0.0, "O": 0.42, "Hf": 0.57, "Ca": 0.0, "Al": 0.0}, "threshold_shift_V": -0.954, "largest_force_left_eV_per_angstrom": 0.082, "dopants": {"Al": {"effective_coordination_number": 4.62, "oxygen_bond_angstrom": 1.842, "share_of_its_oxygens_on_Si": 0.4, "share_of_its_oxygens_on_Hf": 0.6}, "Ca": {"effective_coordination_number": 5.0, "oxygen_bond_angstrom": 2.371, "share_of_its_oxygens_on_Si": 0.91, "share_of_its_oxygens_on_Hf": 0.45}}, "Si_O_Si_bridges": 39, "oxygens_on_one_Si": 18, "O_O_bonds": 0}, "structure_from_the_learned_potentials": {"cell_angstrom": [10.5, 10.5, 28.0], "elements": "Si O Si O O O O Si Si Si O Si Si O O O O O Si O O O Si Si O O Si O O Si Si O Si O O O O O Si O O Si O O O O O Si Si O O O O Si Si O O O O O O Si Si O O O O Si O Si O O O Hf Hf O Hf Hf O Hf Hf O O O O O O O O O Hf Hf Hf O O O O O O O Hf Hf Hf Hf O O O O Hf O O O Hf O O Hf O O O O O Hf O O O O O Hf O O O O Hf O Hf Hf Hf Hf O O O O O Hf Ca O Al Ca O O Al O O", "tags": "111110010000110110011101010101100001001110000101001011000001110010111011222111211211211111222111121211121212111112122212112122121112111112111221111111111", "positions_angstrom": [[6.612, 6.816, 9.825], [9.236, 9.012, 14.408], [0.535, 2.603, 12.964], [3.763, 8.032, 15.392], [7.165, 0.355, 9.749], [4.228, 0.771, 6.09], [3.615, 0.023, 8.445], [0.356, 5.369, 9.836], [8.544, 1.323, 6.206], [1.654, 8.799, 6.711], [7.317, 7.693, 6.188], [6.32, 3.353, 6.243], [2.47, 6.536, 11.641], [7.421, 3.309, 10.058], [10.498, 6.438, 8.632], [7.087, 5.741, 10.913], [9.498, 4.759, 10.4], [3.289, 8.769, 6.542], [4.272, 9.977, 7.06], [6.679, 8.215, 10.595], [0.224, 10.181, 12.158], [3.043, 8.008, 11.26], [1.027, 1.058, 5.922], [5.998, 2.984, 9.331], [3.034, 5.487, 8.108], [5.297, 1.904, 10.31], [7.544, 6.204, 6.83], [0.238, 6.837, 14.566], [8.376, 9.32, 8.071], [2.776, 9.277, 15.508], [8.059, 4.449, 11.009], [3.107, 3.1, 7.217], [0.102, 6.146, 7.052], [7.594, 2.522, 5.658], [7.888, 10.376, 5.791], [8.166, 4.232, 12.618], [9.104, 5.886, 6.523], [1.35, 9.315, 8.252], [0.287, 0.74, 10.96], [9.826, 0.142, 9.86], [0.985, 6.252, 11.05], [2.081, 4.222, 7.752], [1.308, 1.248, 7.527], [0.946, 4.78, 6.744], [2.177, 1.953, 5.144], [0.062, 2.27, 11.411], [8.712, 1.345, 7.851], [6.031, 0.537, 10.924], [7.343, 9.203, 6.791], [6.665, 4.953, 6.25], [7.818, 1.482, 16.427], [1.139, 9.95, 5.664], [4.744, 9.998, 10.972], [4.031, 5.491, 9.412], [8.544, 0.18, 8.975], [5.803, 9.532, 7.182], [6.145, 2.661, 7.721], [0.892, 7.412, 6.402], [7.179, 6.339, 8.409], [0.904, 4.115, 13.234], [1.249, 4.118, 9.189], [7.562, 5.1, 13.866], [2.012, 0.276, 8.639], [4.918, 3.121, 5.406], [3.324, 5.388, 10.846], [10.025, 1.533, 5.562], [1.773, 0.665, 10.203], [9.304, 7.436, 14.914], [5.094, 4.319, 9.294], [3.613, 2.255, 5.917], [4.938, 6.88, 9.608], [6.751, 0.386, 12.328], [2.021, 9.621, 21.007], [9.027, 7.949, 22.138], [0.288, 5.513, 20.529], [1.636, 1.481, 13.365], [8.999, 2.653, 19.984], [9.264, 2.608, 15.778], [9.037, 4.523, 21.035], [3.618, 4.705, 17.178], [5.534, 7.691, 18.148], [7.278, 6.704, 22.266], [5.659, 9.497, 17.102], [7.493, 1.078, 19.671], [5.526, 1.557, 21.712], [0.063, 0.936, 16.059], [5.705, 6.374, 16.51], [7.35, 6.159, 18.557], [5.237, 7.776, 12.862], [3.821, 1.112, 19.784], [3.768, 0.222, 21.545], [7.27, 0.221, 21.556], [5.525, 7.958, 22.131], [2.109, 1.09, 18.125], [5.438, 3.846, 17.333], [1.686, 9.053, 16.753], [2.726, 6.308, 13.233], [3.78, 9.144, 22.848], [3.698, 8.735, 18.494], [9.028, 1.553, 21.728], [0.457, 10.454, 17.842], [0.171, 0.026, 14.179], [3.976, 0.178, 17.804], [3.788, 5.516, 20.528], [3.824, 6.183, 18.57], [2.027, 1.557, 21.71], [7.245, 3.634, 19.405], [2.017, 7.05, 20.331], [7.114, 4.725, 17.172], [3.849, 3.611, 19.471], [0.306, 4.099, 15.896], [7.204, 8.686, 18.809], [2.113, 2.549, 19.701], [5.538, 4.53, 21.025], [5.539, 1.392, 18.112], [0.267, 0.219, 21.555], [5.518, 7.05, 20.325], [3.778, 6.702, 22.268], [1.864, 9.452, 14.181], [0.273, 9.139, 22.856], [9.748, 2.003, 13.86], [7.176, 0.149, 17.772], [7.267, 9.142, 22.856], [9.045, 9.816, 17.596], [2.037, 4.527, 21.026], [0.278, 6.698, 22.274], [0.189, 5.988, 18.527], [7.293, 5.514, 20.527], [0.263, 3.558, 19.513], [8.178, 6.652, 13.952], [7.958, 4.301, 15.261], [5.527, 9.622, 20.996], [4.577, 6.525, 14.345], [9.069, 3.648, 17.637], [1.479, 5.329, 14.755], [8.989, 7.852, 18.381], [5.524, 2.563, 19.877], [2.024, 7.953, 22.136], [3.502, 4.856, 15.175], [5.988, 5.228, 13.809], [0.008, 1.029, 19.613], [9.031, 7.046, 20.33], [9.021, 9.617, 21.01], [2.005, 7.482, 18.216], [2.823, 10.257, 12.221], [3.502, 0.164, 15.868], [0.315, 4.365, 17.696], [7.36, 8.827, 12.804], [8.888, 7.201, 16.464], [0.38, 8.612, 18.793], [4.847, 8.246, 11.171], [2.033, 6.172, 16.708], [2.013, 3.73, 17.844]]}, "structure_after_r2SCAN": {"cell_angstrom": [10.5, 10.5, 28.0], "elements": "Si O Si O O O O Si Si Si O Si Si O O O O O Si O O O Si Si O O Si O O Si Si O Si O O O O O Si O O Si O O O O O Si Si O O O O Si Si O O O O O O Si Si O O O O Si O Si O O O Hf Hf O Hf Hf O Hf Hf O O O O O O O O O Hf Hf Hf O O O O O O O Hf Hf Hf Hf O O O O Hf O O O Hf O O Hf O O O O O Hf O O O O O Hf O O O O Hf O Hf Hf Hf Hf O O O O O Hf Ca O Al Ca O O Al O O", "tags": "111110010000110110011101010101100001001110000101001011000001110010111011222111211211211111222111121211121212111112122212112122121112111112111221111111111", "positions_angstrom": [[6.627, 6.797, 9.834], [9.286, 8.918, 14.394], [0.569, 2.534, 12.941], [3.789, 7.898, 15.404], [7.16, 0.345, 9.731], [4.228, 0.771, 6.09], [3.615, 0.023, 8.445], [0.373, 5.371, 9.833], [8.544, 1.323, 6.206], [1.654, 8.799, 6.711], [7.317, 7.693, 6.188], [6.32, 3.353, 6.243], [2.501, 6.511, 11.64], [7.448, 3.292, 10.022], [10.498, 6.438, 8.632], [7.105, 5.707, 10.904], [9.52, 4.748, 10.385], [3.289, 8.769, 6.542], [4.272, 9.977, 7.06], [6.701, 8.188, 10.616], [0.227, 10.117, 12.143], [3.083, 7.984, 11.276], [1.027, 1.058, 5.922], [6.008, 2.973, 9.329], [3.034, 5.487, 8.108], [5.323, 1.898, 10.327], [7.544, 6.204, 6.83], [0.304, 6.759, 14.544], [8.376, 9.32, 8.071], [2.813, 9.155, 15.476], [8.085, 4.421, 10.982], [3.107, 3.1, 7.217], [0.102, 6.146, 7.052], [7.594, 2.522, 5.658], [7.888, 10.376, 5.791], [8.215, 4.162, 12.579], [9.104, 5.886, 6.523], [1.35, 9.315, 8.252], [0.294, 0.69, 10.956], [9.832, 0.121, 9.846], [1.012, 6.252, 11.044], [2.081, 4.222, 7.752], [1.308, 1.248, 7.527], [0.946, 4.78, 6.744], [2.177, 1.953, 5.144], [0.074, 2.22, 11.398], [8.712, 1.345, 7.851], [6.062, 0.528, 10.933], [7.343, 9.203, 6.791], [6.665, 4.953, 6.25], [7.851, 1.346, 16.366], [1.139, 9.95, 5.664], [4.785, 9.982, 11.004], [4.045, 5.479, 9.405], [8.544, 0.18, 8.975], [5.803, 9.532, 7.182], [6.145, 2.661, 7.721], [0.892, 7.412, 6.402], [7.179, 6.339, 8.409], [0.952, 4.043, 13.198], [1.259, 4.116, 9.189], [7.613, 5.012, 13.833], [2.012, 0.276, 8.639], [4.918, 3.121, 5.406], [3.344, 5.364, 10.837], [10.025, 1.533, 5.562], [1.781, 0.636, 10.205], [9.362, 7.337, 14.884], [5.098, 4.302, 9.286], [3.613, 2.255, 5.917], [4.955, 6.861, 9.618], [6.824, 0.376, 12.312], [2.08, 9.476, 20.96], [9.086, 7.805, 22.09], [0.347, 5.368, 20.481], [1.672, 1.408, 13.332], [9.055, 2.518, 19.937], [9.299, 2.482, 15.751], [9.096, 4.379, 20.987], [3.656, 4.562, 17.134], [5.59, 7.564, 18.108], [7.337, 6.56, 22.218], [5.717, 9.363, 17.06], [7.545, 0.938, 19.624], [5.584, 1.412, 21.664], [0.106, 0.828, 16.041], [5.792, 6.269, 16.444], [7.408, 6.031, 18.514], [5.27, 7.727, 12.878], [3.885, 0.975, 19.744], [3.827, 0.077, 21.497], [7.328, 0.076, 21.508], [5.584, 7.813, 22.083], [2.166, 0.936, 18.098], [5.491, 3.735, 17.268], [1.716, 8.921, 16.707], [2.767, 6.247, 13.222], [3.839, 8.999, 22.8], [3.75, 8.604, 18.458], [9.087, 1.409, 21.68], [0.501, 10.316, 17.813], [0.221, -0.063, 14.164], [4.032, 0.043, 17.769], [3.847, 5.371, 20.48], [3.89, 6.043, 18.519], [2.086, 1.413, 21.662], [7.297, 3.499, 19.36], [2.075, 6.906, 20.283], [7.155, 4.619, 17.112], [3.905, 3.468, 19.413], [0.345, 3.991, 15.853], [7.249, 8.56, 18.784], [2.171, 2.401, 19.658], [5.597, 4.385, 20.977], [5.591, 1.265, 18.064], [0.326, 0.075, 21.507], [5.577, 6.905, 20.277], [3.836, 6.558, 22.22], [1.913, 9.364, 14.144], [0.332, 8.995, 22.808], [9.792, 1.918, 13.835], [7.226, 0.021, 17.729], [7.326, 8.998, 22.808], [9.093, 9.678, 17.565], [2.096, 4.383, 20.978], [0.337, 6.554, 22.227], [0.245, 5.841, 18.484], [7.352, 5.369, 20.48], [0.325, 3.414, 19.474], [8.24, 6.556, 13.922], [8.005, 4.195, 15.218], [5.586, 9.478, 20.948], [4.632, 6.423, 14.331], [9.131, 3.488, 17.61], [1.528, 5.235, 14.729], [9.036, 7.727, 18.348], [5.582, 2.42, 19.836], [2.083, 7.808, 22.088], [3.55, 4.753, 15.133], [6.039, 5.144, 13.756], [0.058, 0.888, 19.566], [9.09, 6.902, 20.282], [9.08, 9.472, 20.962], [2.058, 7.351, 18.176], [2.852, 10.228, 12.208], [3.557, 0.033, 15.835], [0.366, 4.222, 17.652], [7.378, 8.816, 12.842], [8.943, 7.082, 16.43], [0.436, 8.476, 18.765], [4.883, 8.225, 11.197], [2.081, 6.03, 16.68], [2.059, 3.576, 17.789]]}, "run_times": ["melt and quench of 2 cells with the learned potential PET-MAD, 64 runs (153 atoms): 3,004 to 7,152 s each on 4 vCPUs (AMD EPYC).", "r²SCAN relaxation, 128 runs (153 atoms): 80 to 699 s each on 16 vCPUs (AMD EPYC, Intel Xeon).", "HSE06 single point, 4 runs (153 atoms): 375 to 753 s each on 16 vCPUs (AMD EPYC, Intel Xeon)."]}